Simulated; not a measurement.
{"formula": "Ti6CuGa", "space_group": "P4/mmm", "property": "magnetic ground state among collinear orders", "method": {"name": "r²SCAN", "program": "dft", "known_error": "On metals with no moment on V to Ni or in an f shell in our tests, it told rightly whether a magnet has a net moment or is an antiferromagnet in 4 of 7, gave moments to 7 of 18 that have no magnetic order, and made weak magnets' moments several times too large. Its competing phases and elements may have used any of our builds. Put on one zero, their energies agreed within 0.13 meV per atom in nine of ten, but about one magnetic run in fifty ended in another state."}, "notes": ["The moments are spins alone, and a site's is that within a sphere whose radius is about 0.4 of its atom's shortest bond.", "A label such as Ti1 counts that element's sites, in the structure's order.", "r²SCAN can give a metal moments that are too large, or that the real one lacks, and can choose the wrong order."], "caution": "Some of these results are doubtful; see the notes after them.", "values": {"magnetic_order": "antiferromagnetic", "kind_of_order_is_decided_in_this_method": true, "net_moment_μB_per_formula_unit": 0.0, "site_moments_μB": {"Ti1": [0.19, -0.19], "Ti2": [0.53, -0.53], "Ti3": [0.66, -0.66, 0.0]}, "list_of_orders": [{"order": "the ground state's order (spins opposed in all of the Ti1–Ti3 pairs at 2.80 Å and half of the Ti1–Ti1 pairs at 3.99 Å)", "energy_meV_per_magnetic_atom": -11.0}, {"order": "spins opposed in half of the Ti1–Ti1 pairs at 3.99 Å (0.6 μB on only 1/6 of the Ti)", "energy_meV_per_magnetic_atom": -4.2}, {"order": "parallel spins (0.5 μB on only 1/6 of the Ti)", "energy_meV_per_magnetic_atom": 0}]}, "structure": {"cell": {"a": 3.992, "c": 7.977}, "sites": [["Ti", "1a", 0, 0, 0], ["Ti", "1b", 0, 0, 0.5], ["Ti", "4i", 0, 0.5, 0.2471], ["Cu", "1c", 0.5, 0.5, 0], ["Ga", "1d", 0.5, 0.5, 0.5]], "relaxed_in": "r²SCAN", "starting_structure": "a calculated one from the Alexandria database"}, "ground_state": {"method": "r²SCAN", "program": "dft", "energy_above_hull_meV_per_atom": 53}, "notes_on_the_results": {"notes": ["By their coarse meshes of k-points, the list's energies can be several meV off.", "Spins are opposed in all of the Ti2–Ti3 pairs at 2.84 Å and in none of the Ti3–Ti3 pairs at 3.94 Å. The spins form alternating (210) layers, 1.8 Å apart.", "This is the lowest state found from eight collinear starts. The list's distances and energies, per magnetic atom, are from rougher runs with fewer k-points, on the structure relaxed from parallel spins. With the two compared states relaxed and with the full k-points, this state lies 14.6 meV per magnetic atom below parallel spins. The list leaves out further states, from +0.4 up. The atoms that count as magnetic here are half of the Ti.", "In its magnetic order, a distortion strains the crystal by up to 0.4%, which is averaged out in the structure that is given."]}}